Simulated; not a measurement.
{"material": "MoAl₅ on CdTe(001)", "family": "metallic compounds on III–V and II–VI semiconductors", "design": {"semiconductor": "CdTe", "face": "(001)", "contact": "MoAl5"}, "name": "MoAl₅ on CdTe(001)", "semiconductor": "CdTe", "semiconductor_face": "(001)", "contact": "MoAl5", "contact_structure": "relaxed from COD 1522874", "contact_space_group": "P6_322", "spin": "none, so any magnetic order is left out", "terminating_element": null, "segregated_element": null, "method": "Periodic cells of alternating semiconductor and contact, each with two interfaces and its own orientation of the contact, which takes the strain. The learned potential PET-MAD chose each cell's endings and arrangement. Our DFT code then relaxed all but the semiconductor's middle in r²SCAN (PAW, 480 eV). A barrier joins r²SCAN's Fermi level to the bulk's HSE06 band edges through the electrostatic potential in that middle, with spin–orbit coupling in the valence edge. It and the interface energy are means of the cell's two interfaces. The interface energy is against the bulk semiconductor and the strained contact, whose strain energy is the learned potential's, at the chemical potentials given, which are in the middle of any range that is left free, and against the pure element for any added atoms. That with no reservoir has each cell at the potentials that favour it least, of those that the two crystals allow. A relaxation has settled once its forces are under 0.12 eV/Å and the next step promises under 0.03 eV, or once they are under 0.35 eV/Å and two steps have gained under 0.03 eV.", "check_against_measurements": {"summary": "This method failed its comparison with measurements on such contacts. Against 47 published barriers of cleanly laid contacts on III–V crystals, nearly all pure metals and two on an antimony-covered face, it was 0.30 eV off (root mean square), and 0.19 eV too low on average. The difference between two contacts on one crystal was 0.22 eV off, which is worse than the 0.17 eV of predicting none, though the difference between two semiconductors under one metal did beat that. These compounds, the ordered alloys and interface energies are unchecked. So these values are this method's, and aren't known to be a real contact's.", "properties": {}}, "notes": ["with one cell, the barrier is that of the arrangement found, and another search could give a different one", "every interface is clean and at 0 K; the search lets the outer 3 to 4 Å of each crystal mix, which for a reactive metal can take up most or all of the contact, as that may be only 11 Å thick", "the search is short and can miss the lowest arrangement, and the barriers have no image lowering or band bending", "the k-mesh is shifted to leave out the zone's centre, so states at a band's very edge aren't sampled; a negative barrier means that the Fermi level lies in the band, and its size is rough", "VASP supplied the band edges' small steps from the k-mesh to the true extrema, and the spin–orbit shift", "the comparison with measurements above has no II–VI crystal; in a separate one, electron barriers on ZnS, ZnTe and CdTe were nearly 0.4 eV too low"], "caution": "Some of these results are doubtful; see the notes after them.", "electron_barrier_eV": 0.12, "hole_barrier_eV": 1.12, "hse06_band_gap_eV": 1.24, "interface_energy_J_per_m2": 1.06, "interface_energy_with_no_reservoir_J_per_m2": 1.46, "values_are": "means over the cells", "cells_without_a_result": 0, "barrier_standard_error_eV": 0.14, "barrier_standard_error_is": "from the 0.14 eV by which such a contact's cells usually scatter", "chemical_potentials_against_the_elements_eV": {"Cd": -0.57, "Te": -0.57, "Mo": -0.8, "Al": -0.16}, "cells": [{"contact_face": "(10-10)", "contact_strains_percent": [5.0, -4.8], "area_angstrom2": 86.1, "formula": "Al69Cd28Mo12Te33", "electron_barrier_eV": 0.12, "hole_barrier_eV": 1.12, "interface_energy_J_per_m2": 1.06, "rough_electron_barriers_at_the_semiconductors_upper_and_lower_faces_from_the_field_in_its_middle_eV": [0.03, 0.21], "k_mesh": [4, 4, 1], "largest_force_eV_per_angstrom": 0.034, "relaxation_settled": true, "thickest_mixed_layer_angstrom": 0.0, "contact_atoms": 81, "contact_atoms_over_3.6_angstrom_from_the_semiconductors": 65, "structure_from_the_learned_potential": {"lattice_angstrom": [[9.278, 0.0, 0.0], [0.0, 9.278, 0.0], [3.522, 2.795, 40.606]], "species": ["Al", "Mo", "Al", "Al", "Mo", "Al", "Al", "Al", "Mo", "Mo", "Al", "Al", "Al", "Al", "Al", "Al", "Al", "Al", "Al", "Al", "Al", "Al", "Al", "Al", "Al", "Te", "Te", "Te", "Te", "Cd", "Cd", "Cd", "Cd", "Te", "Te", "Te", "Te", "Cd", "Cd", "Cd", "Cd", "Te", "Te", "Te", "Te", "Cd", "Cd", "Cd", "Cd", "Te", "Te", "Te", "Te", "Cd", "Cd", "Cd", "Cd", "Te", "Te", "Te", "Te", "Cd", "Cd", "Cd", "Cd", "Te", "Te", "Te", "Te", "Cd", "Cd", "Cd", "Cd", "Te", "Te", "Te", "Te", "Cd", "Cd", "Cd", "Cd", "Te", "Te", "Te", "Te", "Te", "Al", "Al", "Al", "Al", "Al", "Al", "Al", "Al", "Al", "Mo", "Mo", "Al", "Al", "Al", "Al", "Al", "Mo", "Al", "Al", "Mo", "Al", "Al", "Al", "Al", "Al", "Al", "Al", "Al", "Al", "Al", "Al", "Al", "Mo", "Mo", "Al", "Al", "Al", "Al", "Al", "Al", "Al", "Al", "Al", "Al", "Al", "Al", "Mo", "Mo", "Al", "Al", "Al", "Al", "Al", "Al", "Al", "Al"], "cartesian_positions_angstrom": [[9.11, 7.212, -16.967], [4.477, 7.178, -16.962], [9.118, 2.565, -16.918], [2.181, 8.779, -16.869], [4.466, 2.532, -16.882], [6.723, 5.645, -16.847], [6.79, 1.013, -16.838], [2.146, 4.075, -16.813], [9.009, 4.921, -15.556], [9.149, 0.243, -15.553], [2.235, 6.453, -15.506], [4.506, 0.185, -15.487], [6.809, 7.952, -15.445], [6.829, 3.35, -15.413], [4.408, 4.792, -15.401], [2.289, 1.768, -15.292], [9.173, 7.219, -14.288], [9.225, 2.565, -14.235], [4.551, 7.128, -14.175], [4.85, 2.392, -14.043], [1.784, 4.434, -13.954], [2.255, 8.684, -13.898], [7.064, 0.86, -13.842], [6.818, 5.593, -13.809], [2.749, 2.335, -12.566], [7.01, 8.736, -11.558], [7.057, 4.163, -11.557], [2.379, 4.708, -11.324], [2.259, 0.104, -11.266], [4.831, 0.027, -9.884], [9.196, 4.728, -9.831], [4.92, 4.704, -9.845], [9.044, 0.147, -9.773], [4.64, 2.334, -8.243], [4.669, 6.985, -8.204], [9.291, 7.029, -8.201], [9.25, 2.41, -8.145], [6.913, 2.317, -6.533], [6.984, 6.954, -6.542], [2.338, 2.312, -6.555], [2.337, 6.953, -6.556], [6.959, 4.639, -4.92], [6.959, 9.278, -4.92], [2.32, 4.639, -4.92], [2.32, 9.278, -4.92], [0.0, 0.0, -3.28], [0.0, 4.639, -3.28], [4.639, 0.0, -3.28], [4.639, 4.639, -3.28], [0.0, 2.32, -1.64], [0.0, 6.959, -1.64], [4.639, 2.32, -1.64], [4.639, 6.959, -1.64], [2.32, 6.959, 0.0], [2.32, 2.32, 0.0], [6.959, 6.959, 0.0], [6.959, 2.32, 0.0], [2.32, 9.278, 1.64], [2.32, 4.639, 1.64], [6.959, 9.278, 1.64], [6.959, 4.639, 1.64], [4.639, 4.639, 3.28], [4.639, 0.0, 3.28], [9.278, 4.639, 3.28], [9.278, 0.0, 3.28], [4.639, 6.959, 4.92], [4.639, 2.32, 4.92], [9.278, 6.959, 4.92], [9.278, 2.32, 4.92], [6.948, 2.298, 6.494], [6.947, 6.973, 6.508], [2.321, 2.468, 6.596], [2.32, 6.809, 6.584], [7.102, 4.625, 8.11], [2.796, 4.65, 8.341], [6.815, 0.003, 8.169], [2.151, 9.274, 8.155], [0.31, 4.72, 9.499], [4.453, 0.081, 9.694], [9.124, 0.192, 9.788], [6.014, 4.398, 10.656], [8.897, 7.017, 11.252], [9.002, 2.539, 11.365], [4.685, 2.118, 11.704], [5.194, 7.784, 12.205], [2.821, 5.157, 12.581], [6.975, 5.542, 12.816], [6.341, 0.689, 13.288], [0.624, 6.203, 13.646], [0.814, 1.535, 13.713], [3.07, 2.816, 13.935], [3.109, 7.603, 13.957], [7.9, 3.132, 13.977], [7.864, 7.817, 14.088], [0.976, 8.503, 15.134], [7.948, 5.406, 15.256], [7.962, 0.78, 15.269], [0.924, 3.806, 15.253], [5.631, 6.777, 15.289], [5.594, 2.251, 15.328], [3.304, 0.66, 15.363], [3.325, 5.27, 15.401], [3.388, 7.626, 16.604], [5.675, 9.163, 16.565], [1.021, 6.146, 16.595], [3.352, 3.024, 16.645], [5.672, 4.559, 16.641], [1.016, 1.493, 16.666], [7.975, 3.06, 16.731], [7.992, 7.684, 16.741], [8.005, 5.36, 18.104], [7.992, 0.714, 18.099], [1.03, 3.81, 18.069], [1.046, 8.428, 18.053], [5.669, 2.229, 18.071], [5.676, 6.881, 18.08], [3.351, 5.342, 18.124], [3.366, 0.691, 18.085], [7.988, 3.034, 19.481], [7.995, 7.664, 19.48], [3.35, 3.029, 19.493], [3.353, 7.668, 19.494], [1.024, 6.122, 19.496], [1.027, 1.478, 19.489], [5.682, 4.571, 19.499], [5.68, 9.208, 19.482], [1.041, 3.8, 20.903], [1.03, 8.434, 20.9], [5.662, 6.894, 20.902], [5.671, 2.261, 20.899], [7.993, 5.349, 20.907], [7.992, 0.705, 20.894], [3.354, 5.353, 20.887], [3.351, 0.712, 20.873], [7.981, 7.647, 22.321], [8.002, 3.033, 22.297], [1.03, 6.125, 22.339], [1.033, 1.491, 22.314], [5.678, 4.583, 22.341], [5.67, 9.204, 22.304], [3.335, 7.677, 22.294], [3.36, 3.042, 22.292]]}, "structure_relaxed_in_r2scan": {"lattice_angstrom": [[9.278, 0.0, 0.0], [0.0, 9.278, 0.0], [3.529, 2.827, 40.721]], "species": ["Al", "Mo", "Al", "Al", "Mo", "Al", "Al", "Al", "Mo", "Mo", "Al", "Al", "Al", "Al", "Al", "Al", "Al", "Al", "Al", "Al", "Al", "Al", "Al", "Al", "Al", "Te", "Te", "Te", "Te", "Cd", "Cd", "Cd", "Cd", "Te", "Te", "Te", "Te", "Cd", "Cd", "Cd", "Cd", "Te", "Te", "Te", "Te", "Cd", "Cd", "Cd", "Cd", "Te", "Te", "Te", "Te", "Cd", "Cd", "Cd", "Cd", "Te", "Te", "Te", "Te", "Cd", "Cd", "Cd", "Cd", "Te", "Te", "Te", "Te", "Cd", "Cd", "Cd", "Cd", "Te", "Te", "Te", "Te", "Cd", "Cd", "Cd", "Cd", "Te", "Te", "Te", "Te", "Te", "Al", "Al", "Al", "Al", "Al", "Al", "Al", "Al", "Al", "Mo", "Mo", "Al", "Al", "Al", "Al", "Al", "Mo", "Al", "Al", "Mo", "Al", "Al", "Al", "Al", "Al", "Al", "Al", "Al", "Al", "Al", "Al", "Al", "Mo", "Mo", "Al", "Al", "Al", "Al", "Al", "Al", "Al", "Al", "Al", "Al", "Al", "Al", "Mo", "Mo", "Al", "Al", "Al", "Al", "Al", "Al", "Al", "Al"], "cartesian_positions_angstrom": [[9.111, 7.174, -17.042], [4.474, 7.149, -17.04], [9.132, 2.522, -17.005], [2.2, 8.768, -16.944], [4.471, 2.501, -16.963], [6.729, 5.586, -16.913], [6.811, 0.942, -16.912], [2.149, 4.075, -16.905], [9.049, 4.877, -15.626], [9.162, 0.206, -15.61], [2.232, 6.43, -15.58], [4.533, 0.143, -15.563], [6.803, 7.905, -15.507], [6.835, 3.305, -15.494], [4.425, 4.763, -15.481], [2.326, 1.738, -15.351], [9.171, 7.169, -14.384], [9.23, 2.545, -14.375], [4.524, 7.088, -14.22], [4.862, 2.35, -14.136], [1.875, 4.399, -14.03], [2.274, 8.662, -13.956], [7.026, 0.821, -13.915], [6.757, 5.541, -13.892], [2.817, 2.289, -12.617], [7.022, 8.832, -11.542], [7.022, 4.22, -11.561], [2.325, 4.614, -11.344], [2.25, 0.086, -11.298], [4.816, 0.034, -9.901], [9.145, 4.76, -9.832], [4.869, 4.695, -9.864], [9.056, 0.192, -9.766], [4.637, 2.334, -8.233], [4.649, 6.986, -8.218], [9.286, 7.059, -8.196], [9.252, 2.447, -8.131], [6.912, 2.317, -6.545], [6.964, 6.955, -6.566], [2.338, 2.314, -6.563], [2.33, 6.954, -6.566], [6.959, 4.639, -4.92], [6.959, 9.278, -4.92], [2.32, 4.639, -4.92], [2.32, 9.278, -4.92], [0.0, 0.0, -3.28], [0.0, 4.639, -3.28], [4.639, 0.0, -3.28], [4.639, 4.639, -3.28], [0.0, 2.32, -1.64], [0.0, 6.959, -1.64], [4.639, 2.32, -1.64], [4.639, 6.959, -1.64], [2.32, 6.959, 0.0], [2.32, 2.32, 0.0], [6.959, 6.959, 0.0], [6.959, 2.32, 0.0], [2.32, 9.278, 1.64], [2.32, 4.639, 1.64], [6.959, 9.278, 1.64], [6.959, 4.639, 1.64], [4.639, 4.639, 3.28], [4.639, 0.0, 3.28], [9.278, 4.639, 3.28], [9.278, 0.0, 3.28], [4.639, 6.959, 4.92], [4.639, 2.32, 4.92], [9.278, 6.959, 4.92], [9.278, 2.32, 4.92], [6.949, 2.302, 6.511], [6.948, 6.965, 6.522], [2.318, 2.466, 6.603], [2.313, 6.817, 6.585], [7.065, 4.623, 8.119], [2.761, 4.66, 8.33], [6.8, -0.001, 8.16], [2.138, 9.274, 8.141], [0.274, 4.705, 9.5], [4.426, 0.07, 9.707], [9.106, 0.181, 9.786], [6.05, 4.364, 10.726], [8.906, 7.026, 11.265], [9.007, 2.526, 11.363], [4.662, 2.083, 11.695], [5.174, 7.78, 12.212], [2.842, 5.14, 12.604], [6.953, 5.56, 12.834], [6.206, 0.656, 13.399], [0.692, 6.216, 13.648], [0.873, 1.5, 13.712], [3.102, 2.802, 13.947], [3.169, 7.603, 13.986], [7.916, 3.106, 13.971], [7.903, 7.836, 14.083], [1.014, 8.476, 15.179], [8.003, 5.403, 15.25], [8.017, 0.779, 15.28], [0.941, 3.766, 15.261], [5.672, 6.794, 15.335], [5.628, 2.305, 15.38], [3.346, 0.658, 15.395], [3.369, 5.263, 15.432], [3.394, 7.627, 16.642], [5.706, 9.199, 16.581], [1.042, 6.103, 16.627], [3.349, 3.023, 16.684], [5.693, 4.59, 16.698], [1.039, 1.461, 16.69], [7.972, 3.06, 16.74], [8.006, 7.684, 16.743], [8.013, 5.362, 18.13], [8.006, 0.718, 18.117], [1.04, 3.755, 18.098], [1.07, 8.38, 18.086], [5.675, 2.29, 18.113], [5.678, 6.946, 18.126], [3.355, 5.34, 18.151], [3.38, 0.69, 18.116], [8.011, 3.036, 19.511], [8.023, 7.67, 19.497], [3.37, 3.025, 19.531], [3.369, 7.664, 19.539], [1.023, 6.077, 19.545], [1.028, 1.437, 19.534], [5.705, 4.61, 19.557], [5.709, 9.249, 19.537], [1.061, 3.755, 20.94], [1.035, 8.403, 20.935], [5.673, 6.929, 20.932], [5.694, 2.288, 20.937], [7.994, 5.35, 20.937], [7.998, 0.704, 20.926], [3.346, 5.351, 20.926], [3.346, 0.716, 20.889], [7.988, 7.649, 22.364], [8.031, 3.03, 22.343], [1.032, 6.089, 22.382], [1.044, 1.443, 22.352], [5.704, 4.614, 22.373], [5.685, 9.243, 22.339], [3.341, 7.682, 22.332], [3.383, 3.03, 22.332]]}}], "notes_on_the_results": {"notes": ["in cell 1 the two interfaces together are rich in the semiconductor's anions, as the search could choose among a face's endings and add atoms; a real contact with fewer to draw on could have another barrier", "at electron barriers under 0.12 eV the Fermi level is inside r²SCAN's own conduction band, whose electrons may hold the barrier up", "the search could add or remove atoms at the chemical potentials given, as if from a reservoir, and the interface energy includes what that gained; had the two crystals been their only source, with pure elements left over, the same cells would give 1.46 J/m², or less if those elements reacted in turn", "the calculated gap is 0.2 to 0.4 eV narrower than the measured one"]}, "run_times": ["structure search with the learned potential PET-MAD (142 atoms): 697 s on 16 vCPUs (AMD EPYC).", "r²SCAN relaxation in our DFT code (142 atoms): 429 s on 16 vCPUs (Intel Xeon).", "r²SCAN single point in our DFT code (142 atoms): 1,069 s on 16 vCPUs (AMD EPYC)."]}